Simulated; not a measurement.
{"formula": "Ca3SiO", "space_group": "Imma", "property": "point defect", "of": {"defect": "B on Si's site"}, "method": {"name": "HSE06 supercell at one k-point, with the atoms held where r²SCAN left them after a search in PBEsol, and corrected for its size", "program": "VASP 6.6.1, with our DFT code for the band gap and the permittivities, and pydefect 0.10.1 for the correction", "known_error": "Only two deep acceptors' levels were checked, which were 0.06 and 0.13 eV deeper than measured."}, "notes": ["Charges from +1 to −1 were calculated, in a supercell of 60 atoms whose images lie 11.5 Å apart. There, at one mean-value k-point, away from Γ, VASP relaxed eight defect structures with PBEsol, and then, with r²SCAN, the best at each charge that the defect held. A relaxation stops, often at its first step in the second functional, once it is predicted to gain under 4 meV more in the first or 8 meV in the second, and that gain is counted. One that runs out of steps may have up to 50 meV left. The size correction (after Kumagai and Oba) uses a static permittivity of 28 to 32 by axis, from our DFT code's perturbation theory with r²SCAN. That functional gives this crystal a direct gap of only 0.30 eV, so the permittivity is a rough one, from a coarse k-mesh that avoids the points of high symmetry.", "Only the nearest neighbours are listed, so longer bonds may be left out.", "The remaining notes are on the crystal's structure and ground state.", "A measured crystal that otherwise matches it is reported with a distortion to a lower symmetry, which the calculated one lacks."], "caution": "The crystal's structure or ground state is in some doubt; see the notes after the results.", "structure": {"cell": {"a": 6.636, "b": 9.387, "c": 6.659}, "sites": [["Ca", "4e", 0, 0.25, 0.0361], ["Ca", "8g", 0.25, 0.5184, 0.25], ["Si", "4e", 0, 0.25, 0.501], ["O", "4a", 0, 0, 0]], "relaxed_in": "r²SCAN", "starting_structure": "a calculated one from the Materials Project"}, "values": {"host_band_gap_eV": 0.59, "stable_charges": [0, -1], "transition_levels": [{"charges": "0/-1", "above_valence_band_eV": 0.11, "below_conduction_band_eV": 0.48}]}, "ground_state": {"method": "r²SCAN", "program": "our DFT code", "energy_above_hull_meV_per_atom": 0, "magnetic_order": "none"}, "notes_on_the_results": {"notes": ["VASP then ran HSE06 on three of the defect's structures and on the perfect cell, with the atoms held. Those are the states that were stable in r²SCAN or might become so, and the hybrid hasn't tested any other charge. The valence-band top is the perfect cell's highest level, moved by r²SCAN's step from its k-point to the true top, and the gap of 0.6 eV is HSE06's by our DFT code.", "As the Fermi level rises through the gap, the defect's charge goes from 0 to −1. (0/−1) lies 0.11 eV above the valence-band top and 0.48 eV below the conduction-band bottom. No positive state was found to be stable in the gap (though the crossing (+1/0) lies only 0.23 eV inside the valence band).", "Counting from the valence-band top, the study from r²SCAN's energies, in the same gap, has (0/−1) at 0.14 eV.", "At a charge of −1, it has 12 Ca at 2.85 to 3.63 Å, where Si had 12 Ca at 3.10 to 3.56 Å. At a charge of 0, with one unpaired electron and 52% of the atoms' spin on one B, it has 10 Ca at 2.94 to 3.63 Å, where Si had 12 Ca at 3.10 to 3.56 Å (of which 2 Ca are now 3.66 Å away).", "The remaining notes are on the crystal's structure and ground state.", "In r²SCAN, a gap as narrow as this crystal's is often half the real one, or less."]}, "run_times": {"this_property": ["Our DFT code, r²SCAN single point (10 atoms, 48 k-points): 4 s on 4 vCPUs (AMD EPYC).", "Our DFT code, HSE06 single point (10 atoms, 4×4×4 k-mesh): 19 s on 16 vCPUs (AMD EPYC).", "Our DFT code, r²SCAN single point with band energies (10 atoms, 108 k-points, bands at 4 k-points): 10 s on 4 vCPUs (AMD EPYC).", "Our DFT code, r²SCAN DFPT permittivity and Born charges with their ground state (10 atoms, 48 k-points): 64 s on 16 vCPUs (AMD EPYC).", "Our DFT code, r²SCAN DFPT Γ-point phonons with their ground state (10 atoms, 48 k-points): 5.3 min on 16 vCPUs (AMD EPYC).", "pydefect, finite-size charge corrections, 9 runs: 2 to 3 s each on 4 vCPUs (AMD EPYC), summing to 20 s.", "Its runs, timed or not, include those on the perfect crystal, and the semilocal search for the defect's structures."]}}